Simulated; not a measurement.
{"formula": "Pr2O3", "space_group": "P-3m1", "property": "a structure, formation energy and energy above competing phases from up to four learned potentials", "method": {"name": "a look by learned potentials, starting from the crystal as relaxed in r²SCAN", "program": "UPET 0.3.1; MACE 0.3.16; ASE 3.30", "run_in": "the learned potential PET-OMat", "as_run": ["Learned potentials relaxed the crystal again, with its symmetry kept, so the structure and all values here come from their relaxations and not from DFT's. They give no moments and no gap. This is PET-OMat's structure."], "in_general": "Up to four learned potentials, and not DFT, relax the crystal, its elements and its likeliest competing phases: PET-MAD 1.6 and PET-OMATPES, which learned r²SCAN, and PET-OMat and MACE-MPA-0, which learned PBE. The first that suits it gives the values. None has dispersion or tells magnetic orders apart. For nine in ten dense, nonmagnetic crystals, volume was within 1% of r²SCAN's, and energy above competing phases within 25 meV per atom. ASE relaxes each structure, and our own scripts compare their energies. A gas is taken as a solid, with a fixed correction to r²SCAN's gas in the potentials that learned that functional.", "caveats": ["PET-OMat learned PBE, so this tool's usual accuracy against r²SCAN doesn't hold here. In our tests its volumes were typically 2% larger than r²SCAN's, and its formation energies up to 0.3 eV per atom higher, though most of that cancelled in the energy above competing phases.", "A structure of 1926 has it in P321. This is the accepted one, in P-3m1.", "Our PAW files hold the 4f electrons of Pr in the core, as those of a trivalent ion, so its 4f moments and levels are left out unless a method treats that shell by name."]}, "notes": ["potential | learned from | space group | volume (Å³ per atom) | formation energy (eV per atom) | height above the lowest mixture (meV per atom) | height above the formula's lowest other listed structure (meV per atom)", "PET-MAD is left out, since it didn't learn Pr soundly. PET-OMATPES is left out, since it learned Pr with 4f in the valence, where our DFT holds it in the core.", "PET-OMat learned PBE, so this tool's usual accuracy against r²SCAN doesn't hold here. In our tests its volumes were typically 2% larger than r²SCAN's, and its formation energies up to 0.3 eV per atom higher, though most of that cancelled in the energy above competing phases.", "Fixed settings of the potentials' relaxations of a crystal and its competing phases, unless a run says otherwise: BFGS moves the atoms and the cell together, in steps of up to 0.15 Å, until the forces are under 0.003 eV/Å or ten energies in a row lie within 0.04 meV per atom. It stops after 300 steps, or fewer in a cell of over 20 atoms, and has then settled only if its energy moved by under 2 meV per atom in the last fifth of those steps."], "values": {"volume_in_a_learned_potential_at_its_own_relaxed_structure_in_Å³_per_atom": 16.13, "formation_energy_in_a_learned_potential_at_its_own_relaxed_structures_in_eV_per_atom": -3.293, "energy_above_competing_phases_in_a_learned_potential_at_its_own_relaxed_structures_in_meV_per_atom": 27}, "structure": {"cell": {"a": 3.895, "c": 6.087}, "sites": [["Pr", "2d", "1/3", "2/3", 0.2475], ["O", "1a", 0, 0, 0], ["O", "2d", "1/3", "2/3", 0.6453]], "relaxed_in": "r²SCAN", "starting_structure": "a calculated one from the Materials Project"}, "notes_on_the_results": {"notes": ["Learned potentials relaxed the crystal again, with its symmetry kept, so the structure and all values here come from their relaxations and not from DFT's. They give no moments and no gap. This is PET-OMat's structure.", "Relaxed Pr₂O₃: space group P-3m1, 5 atoms in the primitive cell, 16.13 Å³ per atom, 6.79 g/cm³", "{\"group\": \"P-3m1\", \"cell\": {\"a\": 3.9, \"c\": 6.122}, \"sites\": [[\"Pr\", \"2d\", \"1/3\", \"2/3\", 0.2484], [\"O\", \"1a\", 0, 0, 0], [\"O\", \"2d\", \"1/3\", \"2/3\", 0.6447]]}", "Neighbours: Pr has 7 O (3 at 2.34, 1 at 2.43 and 3 at 2.72 Å). O1 has 6 Pr at 2.72 Å. O2 has 4 Pr (3 at 2.34 and 1 at 2.43 Å). The shortest Pr–Pr distance is 3.78 Å.", "PET-OMat | PBE | P-3m1 | 16.13 | −3.293 | −392 | 27", "MACE-MPA-0 | PBE | P-3m1 | 16.05 | −3.248 | −398 | 18", "Each potential's energies are on its own scale. It relaxed the elements too, and the listed phases that were likeliest to compete: 2 compounds of other formulas and 2 other structures of this formula. In PET-OMat the energy above these competing phases is 27 meV per atom, which is the height above the lowest other listed structure.", "In each potential, the lowest mixture is 76% Pr₇O₁₂ (from the Materials Project, space group R-3) and 24% PrO (from the Materials Project, space group Fm-3m), by atoms. In each potential, the formula's lowest other listed structure is Pr₂O₃ (from the Materials Project, space group Ia-3).", "Relaxing the crystal took 9 steps in PET-OMat and 9 steps in MACE-MPA-0."]}, "run_times": {"this_calculation": ["The learned potentials MACE-MPA-0 and PET-OMat, relaxation in each, 8 runs: from 9 s (4 atoms) to 17 s (40 atoms) on 4 vCPUs (AMD EPYC), summing to 1.7 min.", "The learned potentials MACE-MPA-0, PET-MAD, PET-OMat and PET-OMATPES, relaxation in each (8 atoms): 48 s on 4 vCPUs (AMD EPYC).", "Together these used 9.9 vCPU-minutes."]}}